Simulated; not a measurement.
{"material": "amorphous SiO₂/largely crystalline HfO₂ with an oxide layer of 75% W and 25% Ge", "family": "dipole layers between amorphous silica and largely crystalline hafnia", "design": {"dopant": "W", "codopant": "Ge", "share": 25}, "added_cations_1e14_per_cm2": {"Ge": 1.81, "W": 5.44}, "method": "Learned potentials made this structure. NEP89 quenched the two films, and PET-MAD relaxed them, and then, with every mass set to 25 u, melted the middle of the stack at 5000 K, held it at 3200 K for 4.5 ps, cooled it to 1400 K in 9 ps and then to 100 K, and relaxed it. r²SCAN at 500 eV (PAW, Γ point, dipole correction) then relaxed it for up to 12 steps, towards 0.12 eV/Å. Atoms tagged 0 stayed where the potentials put them, and those tagged 2 moved as one body. The undoped stacks' and crystalline oxides' values were calculated beforehand in the DFT code, with the same PAW files. A threshold shift is the vacuum step of a blank, which is the same stack with a layer of HfO₂, less this stack's.", "check_against_measurements": "This method missed its check: for six elements, differences between mean shifts were 0.32 V off, where 0.25 was allowed and predicting no change gives 0.44. That supports a large change's direction, and not its size. The other quantities are unchecked. No measured shift was compared for Ge. No measured shift was compared for W.", "limits": "There is no silicon channel, gate metal or fixed charge, and the layer was put at the interface by hand. The potentials have no explicit long-range electrostatics. PET-MAD's energies favour large dipoles more than r²SCAN's do, so it probably exaggerates differences between layers. The slab's free faces can set its gap. The melt's height is fixed by an assumed volume for each oxide, which the added thickness mostly repeats.", "note": "This is one small glass. Its step scatters from glass to glass by 0.6 to 1.2 V, depending on the layer, so only the mean of many is a prediction. A state's shares are as the DFT code divides it among the atoms, and another division would give other shares.", "zero_of_the_shifts": "The blank only adds HfO₂ to HfO₂, which should shift nothing, yet its vacuum step lies 0.26 ± 0.05 V from that of the stack with no layer, for an unknown cause. So the zero of these shifts is unsure by about that much, and those from the blank were mostly more negative than the measured ones.", "threshold_shift_of_all_cells_V": {"mean": -0.291, "standard_error": 0.09, "cells": 120, "mean_from_the_stack_with_no_layer": -0.028}, "r2SCAN": {"vacuum_step_hafnia_less_silica_eV": 1.502, "slab_gap_eV": 0.712, "highest_filled_state_shares": {"O": 0.95, "Si": 0.0, "Hf": 0.05, "W": 0.0, "Ge": 0.0}, "lowest_empty_state_shares": {"O": 0.39, "Si": 0.05, "Hf": 0.0, "W": 0.56, "Ge": 0.0}, "threshold_shift_V": -3.182, "largest_force_left_eV_per_angstrom": 0.086, "dopants": {"Ge": {"effective_coordination_number": 4.25, "oxygen_bond_angstrom": 1.786, "share_of_its_oxygens_on_Si": 0.22, "share_of_its_oxygens_on_Hf": 0.78}, "W": {"effective_coordination_number": 4.22, "oxygen_bond_angstrom": 1.811, "share_of_its_oxygens_on_Si": 0.15, "share_of_its_oxygens_on_Hf": 0.74}}, "Si_O_Si_bridges": 42, "oxygens_on_one_Si": 12, "O_O_bonds": 0}, "structure_from_the_learned_potentials": {"cell_angstrom": [10.5, 10.5, 31.0], "elements": "O O Si O O Si O Si Si O O O Si O O O O O O O O O O Si O O O O O Si Si O Si Si O O O O Si O O O O Si Si O Si Si Si O O Si Si O Si O O O Si O O O Si O Si O O Si O O O Si O O Hf O O O Hf O Hf O O O O O O Hf O O Hf O O O O O Hf O Hf O Hf O Hf O Hf Hf O Hf Hf Hf O Hf O O Hf O O Hf O Hf O Hf O O O O O O O O Hf Hf O Hf O O O O Hf O Hf O O O O O O W W O O O O O O W Ge O W O O W W O O O O O O O O Ge O O", "tags": "101110010000011110111100011001100101111000100010100000101101001000011010121221211211122112111121122211222212222121212122112212211112111222211212111111111111111111111111111111", "positions_angstrom": [[6.56, 6.696, 10.994], [4.267, 9.809, 9.05], [3.23, 1.213, 12.163], [10.198, 5.785, 13.259], [2.07, 1.5, 13.269], [1.011, 0.326, 7.002], [6.202, 9.382, 7.129], [7.842, 1.776, 12.72], [4.406, 6.244, 7.471], [1.91, 1.123, 5.901], [3.037, 5.492, 7.862], [6.726, 3.792, 5.441], [10.164, 8.204, 6.89], [1.113, 6.394, 10.274], [10.215, 3.051, 13.996], [3.792, 10.214, 12.475], [8.533, 3.054, 11.919], [7.624, 4.59, 7.86], [2.304, 9.064, 10.68], [8.738, 0.488, 13.135], [4.458, 2.238, 12.452], [2.811, 1.099, 10.56], [8.337, 10.475, 8.12], [10.288, 6.881, 9.431], [7.386, 8.302, 9.168], [1.818, 3.929, 9.563], [7.664, 8.939, 11.751], [5.408, 3.419, 7.723], [9.9, 5.67, 8.425], [2.928, 8.896, 12.184], [8.26, 9.43, 13.18], [10.489, 1.35, 7.708], [3.357, 1.663, 6.428], [1.824, 5.01, 10.739], [8.288, 2.269, 6.788], [1.208, 4.243, 11.989], [3.45, 5.342, 11.007], [3.223, 0.317, 17.873], [7.733, 7.794, 10.634], [9.252, 4.658, 5.938], [2.946, 2.609, 7.709], [0.332, 9.541, 6.276], [4.146, 7.753, 12.142], [2.288, 4.052, 8.037], [7.985, 3.82, 6.469], [8.599, 2.178, 9.424], [7.642, 2.65, 10.601], [4.647, 9.438, 7.508], [2.784, 10.242, 9.614], [0.233, 6.815, 6.255], [1.908, 10.267, 8.227], [6.268, 4.406, 8.713], [8.918, 1.454, 8.026], [4.84, 5.424, 6.105], [9.812, 7.009, 14.249], [10.433, 8.205, 8.504], [8.42, 6.615, 14.923], [6.554, 3.813, 10.176], [7.622, 9.087, 7.783], [9.168, 7.082, 10.582], [4.16, 0.255, 6.655], [5.475, 5.844, 8.68], [0.485, 4.386, 13.448], [4.175, 7.852, 7.261], [10.364, 5.351, 6.893], [8.543, 8.26, 6.73], [1.026, 4.237, 7.036], [5.198, 2.32, 13.918], [0.573, 7.118, 15.272], [4.233, 2.712, 5.511], [6.957, 1.374, 11.353], [5.255, 3.833, 6.127], [0.511, 7.779, 21.857], [6.612, 0.771, 25.498], [7.62, 9.432, 21.477], [6.615, 4.271, 25.508], [1.36, 0.769, 25.499], [0.409, 0.816, 21.873], [2.656, 9.512, 25.13], [0.853, 0.621, 19.131], [7.042, 5.775, 21.348], [9.382, 2.519, 23.739], [1.152, 8.718, 18.884], [2.584, 4.326, 21.492], [7.857, 7.52, 21.671], [9.053, 7.771, 25.551], [6.66, 6.018, 23.547], [3.976, 5.95, 18.739], [8.398, 3.161, 18.519], [6.656, 9.521, 23.541], [7.817, 6.912, 16.732], [0.372, 3.309, 19.59], [4.924, 5.15, 17.089], [4.469, 7.951, 18.712], [6.661, 2.527, 23.545], [7.584, 5.185, 17.385], [0.678, 6.982, 17.719], [1.408, 6.015, 23.547], [2.658, 2.515, 25.132], [6.612, 7.772, 25.5], [1.278, 2.182, 14.936], [8.133, 1.029, 21.562], [7.908, 9.518, 25.125], [4.128, 9.514, 23.739], [10.494, 0.769, 24.025], [7.909, 2.517, 25.129], [6.289, 2.536, 19.868], [7.909, 6.018, 25.132], [2.657, 6.013, 25.134], [10.494, 7.768, 24.026], [3.802, 7.765, 25.557], [4.345, 1.597, 16.674], [3.806, 4.263, 25.559], [5.863, 2.543, 17.147], [5.243, 7.765, 24.029], [0.855, 0.628, 16.275], [4.131, 6.015, 23.746], [0.668, 9.552, 20.888], [1.36, 7.765, 25.502], [10.497, 4.268, 24.029], [3.132, 6.743, 20.468], [1.363, 5.984, 21.374], [9.053, 0.765, 25.55], [9.38, 9.519, 23.733], [5.305, 4.02, 21.854], [3.801, 0.76, 25.552], [1.411, 2.525, 23.545], [1.699, 4.263, 14.557], [3.022, 1.955, 20.851], [5.942, 9.46, 20.334], [6.345, 3.989, 18.356], [5.248, 4.267, 24.033], [4.153, 3.924, 19.184], [1.191, 2.63, 21.379], [0.176, 4.361, 21.956], [4.133, 2.518, 23.745], [1.407, 9.516, 23.543], [9.056, 4.266, 25.552], [5.242, 0.765, 24.027], [10.229, 5.102, 17.323], [3.399, 4.821, 15.792], [1.364, 4.268, 25.507], [5.936, 5.721, 19.65], [9.381, 6.018, 23.743], [4.629, 3.523, 14.778], [5.383, 5.459, 13.119], [1.898, 8.584, 16.623], [4.398, 8.438, 20.481], [4.929, 6.212, 11.689], [5.515, 1.102, 21.98], [1.888, 8.49, 13.331], [6.073, 7.848, 16.192], [9.351, 7.785, 17.48], [2.445, 5.856, 17.364], [7.805, 3.896, 21.746], [1.544, 10.261, 17.767], [3.956, 3.422, 20.862], [6.819, 2.287, 13.837], [5.562, 9.374, 15.454], [8.614, 5.468, 19.948], [5.172, 7.538, 21.879], [9.614, 4.403, 18.889], [6.877, 2.287, 21.547], [6.98, 9.456, 14.214], [0.609, 6.05, 19.507], [2.689, 2.734, 16.32], [4.82, 0.963, 14.79], [9.288, 9.47, 20.464], [3.892, 9.02, 15.012], [5.621, 10.336, 16.913], [3.013, 9.462, 20.847], [2.253, 7.895, 15.003], [9.496, 8.466, 13.547], [3.271, 6.512, 14.778]]}, "structure_after_r2SCAN": {"cell_angstrom": [10.5, 10.5, 31.0], "elements": "O O Si O O Si O Si Si O O O Si O O O O O O O O O O Si O O O O O Si Si O Si Si O O O O Si O O O O Si Si O Si Si Si O O Si Si O Si O O O Si O O O Si O Si O O Si O O O Si O O Hf O O O Hf O Hf O O O O O O Hf O O Hf O O O O O Hf O Hf O Hf O Hf O Hf Hf O Hf Hf Hf O Hf O O Hf O O Hf O Hf O Hf O O O O O O O O Hf Hf O Hf O O O O Hf O Hf O O O O O O W W O O O O O O W Ge O W O O W W O O O O O O O O Ge O O", "tags": "101110010000011110111100011001100101111000100010100000101101001000011010121221211211122112111121122211222212222121212122112212211112111222211212111111111111111111111111111111", "positions_angstrom": [[6.522, 6.716, 11.002], [4.267, 9.809, 9.05], [3.173, 1.237, 12.182], [10.011, 5.757, 13.222], [1.989, 1.537, 13.241], [1.011, 0.326, 7.002], [6.202, 9.382, 7.129], [7.752, 1.796, 12.76], [4.406, 6.244, 7.471], [1.91, 1.123, 5.901], [3.037, 5.492, 7.862], [6.726, 3.792, 5.441], [10.164, 8.204, 6.89], [1.126, 6.405, 10.245], [10.126, 3.03, 13.929], [3.697, 10.225, 12.5], [8.464, 3.057, 11.935], [7.624, 4.59, 7.86], [2.277, 9.064, 10.666], [8.635, 0.498, 13.174], [4.411, 2.239, 12.455], [2.794, 1.101, 10.554], [8.337, 10.475, 8.12], [10.288, 6.881, 9.431], [7.386, 8.302, 9.168], [1.84, 3.945, 9.569], [7.641, 8.98, 11.704], [5.408, 3.419, 7.723], [9.9, 5.67, 8.425], [2.828, 8.916, 12.208], [8.106, 9.455, 13.194], [10.489, 1.35, 7.708], [3.357, 1.663, 6.428], [1.826, 5.024, 10.757], [8.288, 2.269, 6.788], [1.168, 4.315, 12.007], [3.456, 5.352, 11.034], [2.967, 0.259, 17.959], [7.715, 7.797, 10.641], [9.252, 4.658, 5.938], [2.946, 2.609, 7.709], [0.332, 9.541, 6.276], [4.088, 7.799, 12.158], [2.288, 4.052, 8.037], [7.985, 3.82, 6.469], [8.599, 2.178, 9.424], [7.622, 2.624, 10.609], [4.647, 9.438, 7.508], [2.78, 10.244, 9.629], [0.233, 6.815, 6.255], [1.908, 10.267, 8.227], [6.268, 4.406, 8.713], [8.918, 1.454, 8.026], [4.84, 5.424, 6.105], [9.602, 6.946, 14.259], [10.433, 8.205, 8.504], [8.216, 6.501, 14.912], [6.55, 3.792, 10.157], [7.622, 9.087, 7.783], [9.145, 7.069, 10.561], [4.16, 0.255, 6.655], [5.475, 5.844, 8.68], [0.371, 4.401, 13.45], [4.175, 7.852, 7.261], [10.364, 5.351, 6.893], [8.543, 8.26, 6.73], [1.026, 4.237, 7.036], [5.078, 2.398, 13.966], [0.395, 7.056, 15.226], [4.233, 2.712, 5.511], [6.916, 1.365, 11.35], [5.255, 3.833, 6.127], [0.176, 7.741, 21.862], [6.252, 0.731, 25.51], [7.328, 9.378, 21.521], [6.256, 4.23, 25.519], [1.001, 0.729, 25.51], [0.085, 0.776, 21.858], [2.297, 9.471, 25.141], [0.537, 0.647, 19.073], [6.744, 5.703, 21.402], [9.023, 2.479, 23.75], [0.864, 8.713, 18.864], [2.261, 4.298, 21.448], [7.554, 7.457, 21.67], [8.694, 7.731, 25.562], [6.301, 5.977, 23.558], [3.703, 5.896, 18.806], [8.193, 3.068, 18.309], [6.297, 9.481, 23.552], [7.582, 6.928, 16.696], [0.074, 3.273, 19.566], [4.745, 5.186, 17.134], [4.238, 7.888, 18.738], [6.302, 2.487, 23.556], [7.416, 5.258, 17.483], [0.444, 6.914, 17.727], [1.049, 5.975, 23.558], [2.299, 2.475, 25.144], [6.253, 7.732, 25.511], [1.168, 2.183, 14.932], [7.81, 0.981, 21.68], [7.549, 9.477, 25.136], [3.769, 9.473, 23.75], [10.135, 0.729, 24.036], [7.55, 2.477, 25.14], [6.158, 2.546, 19.854], [7.55, 5.978, 25.143], [2.298, 5.973, 25.145], [10.134, 7.728, 24.037], [3.443, 7.725, 25.568], [4.157, 1.527, 16.826], [3.447, 4.223, 25.57], [5.608, 2.608, 17.135], [4.884, 7.725, 24.04], [0.712, 0.644, 16.224], [3.772, 5.975, 23.757], [0.365, 9.507, 20.922], [1.001, 7.725, 25.513], [10.138, 4.228, 24.04], [2.792, 6.72, 20.445], [1.025, 5.948, 21.389], [8.694, 0.725, 25.561], [9.021, 9.479, 23.744], [4.979, 3.96, 21.847], [3.442, 0.72, 25.563], [1.052, 2.485, 23.557], [1.539, 4.298, 14.591], [2.668, 1.913, 20.84], [5.646, 9.451, 20.371], [6.16, 4.012, 18.403], [4.888, 4.227, 24.044], [3.889, 3.838, 19.172], [0.853, 2.595, 21.398], [-0.149, 4.329, 21.951], [3.774, 2.478, 23.756], [1.048, 9.476, 23.554], [8.697, 4.226, 25.564], [4.883, 0.725, 24.038], [10.037, 5.068, 17.276], [3.284, 4.85, 15.807], [1.005, 4.228, 25.518], [5.637, 5.655, 19.7], [9.022, 5.978, 23.754], [4.521, 3.71, 14.635], [5.364, 5.598, 13.199], [1.669, 8.58, 16.592], [4.103, 8.436, 20.485], [4.894, 6.27, 11.745], [5.17, 1.114, 21.953], [1.75, 8.469, 13.291], [5.858, 7.855, 16.02], [9.141, 7.787, 17.364], [2.236, 5.848, 17.355], [7.495, 3.857, 21.876], [1.271, 10.242, 17.782], [3.629, 3.363, 20.858], [6.707, 2.314, 13.847], [5.354, 9.427, 15.395], [8.268, 5.256, 19.945], [4.811, 7.508, 21.88], [9.331, 4.332, 18.812], [6.571, 2.258, 21.589], [6.741, 9.519, 14.096], [0.252, 6.04, 19.502], [2.634, 2.734, 16.249], [4.658, 1.071, 14.858], [8.984, 9.445, 20.484], [3.67, 9.11, 14.999], [5.469, 10.312, 16.904], [2.691, 9.442, 20.815], [2.042, 7.879, 15.007], [9.275, 8.437, 13.62], [3.13, 6.551, 14.771]]}, "run_times": ["melt and quench of 2 cells with the learned potential PET-MAD, 64 runs (174 atoms): 2,269 to 6,109 s each on 4 vCPUs (AMD EPYC, Intel Xeon).", "r²SCAN relaxation, 127 runs (174 atoms): 127 to 1,361 s each on 16 vCPUs (AMD EPYC, Intel Xeon).", "HSE06 single point, 4 runs (174 atoms): 421 to 807 s each on 16 vCPUs (AMD EPYC, Intel Xeon)."]}